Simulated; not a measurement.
{"material": "Cr(110) on NaTaO₃(120) (orthorhombic perovskite structure)", "family": "metal films on oxides and halides", "design": {"metal": "Cr(110)", "substrate": "NaTaO3(120)"}, "interface": "Cr(110) on NaTaO₃(120) (orthorhombic perovskite structure)", "metal_structure": "bcc", "model": "A clean film on a clean face, at 0 K. It is strained to a common cell with at least six of its atoms to a layer, and never to a smaller one or a multiple of that, even where the two lattices match, so it usually meets the face at many different sites. The work of adhesion is the work to part them, or twice the metal's surface energy if that is less. The contact angle follows from it by the Young–Dupré equation.", "method": "r²SCAN+rVV10 with PAW at 450 eV, in our DFT code. The learned potential PET-MAD searched for the face's reconstruction and the film's placing, and DFT relaxed the lowest that it found, with the ceramic's lower half held and the film's outer layers rigid. There is no dipole correction. Each material's crystal and surface energy, and an insulator's band edges, were calculated once beforehand, and aren't among this design's timed runs.", "check_against_measurements": {"summary": "The work of adhesion was compared with published wetting, mostly read at second hand (Harding 1970, Ogino 1973, Li 1992, Gladkikh 2015, and others). Nearly all is of liquid drops, whose works were divided by 0.78, the median ratio of the liquids' measured tensions to the calculated surface energies. On 46 pairs, changes were 0.73 J/m² off, against 0.84 for predicting none, but changes of substrate alone were no better than predicting none, and Fe, Co and Ni on silica came out about 1 J/m² too low. So the least change is supported only for a change of metal. A single contact angle, fitted to all pairs, does better, at 0.60. Pairs that reacted in the laboratory were left out, though some are allowed here, such as Ti on MgO. The angle was not scored, and the height and the barrier are unchecked. Three pairs that were found later, on Y₂O₃ and BaTiO₃, were missed by 0.4 to 0.6 J/m², and leave those figures nearly as they are. Only 16 of the listed crystals were compared, so the rest are unchecked, as are films of Sb, Bi and compounds.", "properties": {"work of adhesion": {"bar": "missed, with an error in a change of 0.73 J/m² where at most 0.45 was allowed, and 73% of signs right where 80% were needed", "least_change_taken_as_resolved": "0.8 J/m²"}}, "failed": {"a work of adhesion's change between two substrates": "an error in a change of 0.68 J/m², against a bar of 0.45 and 0.60 for predicting no change"}}, "warnings": ["A barrier below about 1 eV may be no barrier at all, since r²SCAN's Fermi level stops near its own conduction edge, which lies up to 0.8 eV below HSE06's.", "This method makes chromium far too magnetic, with 2.4 to 2.8 μB inside test films and a lattice constant of 2.945 Å in our DFT code, and 2.7 μB and 2.950 Å for the crystal in VASP, against a measured 0.62 μB and 2.884 Å (as quoted by Harris-Lee et al. 2021, arXiv:2103.02532). Held nonmagnetic, in cells of other strains, its surface energy was a quarter higher, and its work to part about 0.1 J/m² higher on three oxides and 1.0 higher on one nitride. So its values needn't be real chromium's.", "The pair was screened for reactions by a potential with no spin, which can miss this metal's.", "There is no Hubbard U, and no spin unless the metal is a magnet, so electrons that pass to the oxide's cations are poorly described."], "work_of_adhesion_J_per_m2": 1.71, "work_to_part_J_per_m2": 1.71, "work_to_part_before_sides_relax_J_per_m2": 3.08, "work_to_part_by_PET_MAD_J_per_m2": 1.5, "given_back_as_sides_relax_J_per_m2": {"film": 0.13, "ceramic": 1.24}, "contact_angle_degrees": 117, "metal_surface_energy_J_per_m2": 3.13, "ceramic_surface_energy_mean_of_both_faces_J_per_m2": 1.39, "first_layer_above_highest_ceramic_atom_angstrom": 1.22, "first_layer_to_nearest_ceramic_atom": {"Cr–O": {"least_angstrom": 1.96, "mean_angstrom": 2.32, "film_atoms": 12, "film_atoms_near_the_least": 8, "near_means_within_angstrom": 0.35}, "Cr–Na": {"least_angstrom": 2.75, "mean_angstrom": 3.57, "film_atoms": 12, "film_atoms_near_the_least": 2, "near_means_within_angstrom": 0.35}, "Cr–Ta": {"least_angstrom": 2.81, "mean_angstrom": 3.28, "film_atoms": 12, "film_atoms_near_the_least": 7, "near_means_within_angstrom": 0.35}}, "in_the_top_angstrom_of_a_cell_of_the_bare_face": "2 O and 2 Na", "area_angstrom2": 73.1, "film_principal_strains": [0.0654, -0.0672], "angle_as_laid_between_film_shortest_in_plane_bond_and_face_shortest_repeat_degrees": 0.0, "k_mesh": [5, 2, 1], "electron_barrier_with_HSE06_edges_eV": 0.03, "ceramic_HSE06_gap_on_its_mesh_eV": 4.28, "barrier_range_over_the_middle_atoms_eV": 0.71, "barrier_definition": "The bulk's HSE06 conduction edge, lined up on the electrostatic potential at the slab's middle atoms, less the slab's r²SCAN+rVV10 Fermi level. The range is the span of those atoms' line-ups. That span is between single sites of a thin, relaxed slab, and isn't the mean's error. In 173 test designs the innermost atoms alone moved the mean by at most about 0.25 eV.", "bulk_HSE06_and_r2SCAN_edges_seconds_on_16_CPUs": 293, "crystals": ["NaTaO₃ is indexed in Pnma, with a = 5.504 Å, b = 7.742 Å, c = 5.435 Å, as DFT relaxed it. It started from the Crystallography Open Database's entry 2310716, which PET-MAD relaxed first."], "structure_relaxed_by_PET_MAD": {"cell_angstrom": [[0.0, 5.435, 0.0], [-13.458, 0.0, 0.0], [0.0, 0.0, 28.244]], "elements": ["O", "O", "Na", "O", "Ta", "Ta", "O", "Na", "O", "O", "O", "O", "Na", "O", "Ta", "Ta", "O", "Na", "O", "O", "O", "O", "Na", "O", "Ta", "Ta", "O", "Na", "O", "O", "O", "O", "Na", "O", "Ta", "Ta", "O", "Na", "O", "O", "O", "O", "Na", "O", "Ta", "Ta", "O", "Na", "O", "O", "O", "O", "Na", "O", "Ta", "Ta", "O", "Na", "O", "O", "Cr", "Cr", "Cr", "Cr", "Cr", "Cr", "Cr", "Cr", "Cr", "Cr", "Cr", "Cr", "Cr", "Cr", "Cr", "Cr", "Cr", "Cr", "Cr", "Cr", "Cr", "Cr", "Cr", "Cr", "Cr", "Cr", "Cr", "Cr", "Cr", "Cr", "Cr", "Cr", "Cr", "Cr", "Cr", "Cr", "Cr", "Cr", "Cr", "Cr", "Cr", "Cr", "Cr", "Cr", "Cr", "Cr", "Cr", "Cr"], "positions_angstrom": [[-0.742, 2.778, 5.554], [-7.505, 2.394, 5.5], [-2.934, 2.764, 6.199], [-9.87, 4.863, 6.743], [-6.6, 2.755, 6.979], [-13.196, 2.761, 7.012], [-3.122, 0.544, 6.775], [-9.676, 2.643, 6.118], [-5.266, 4.085, 6.868], [-11.685, 1.618, 7.057], [-12.685, 4.512, 7.476], [-5.806, 1.216, 7.7], [-1.227, 0.015, 8.257], [-7.878, 3.179, 8.258], [-4.254, 5.406, 8.034], [-10.954, 5.404, 8.044], [-0.876, 2.278, 8.396], [-7.748, 0.028, 8.475], [-3.192, 3.898, 8.657], [-9.702, 1.158, 8.953], [-10.445, 3.878, 9.247], [-3.39, 1.219, 9.373], [-12.334, 2.703, 10.043], [-5.603, 4.974, 9.793], [-2.276, 2.718, 9.986], [-9.039, 2.717, 9.982], [-12.241, 0.422, 9.888], [-5.39, 2.648, 10.107], [-1.087, 4.294, 10.298], [-7.465, 1.576, 10.545], [-8.143, 4.283, 10.799], [-1.118, 1.567, 11.059], [-10.202, 5.391, 11.315], [-3.382, 3.138, 11.46], [-13.37, 0.02, 11.323], [-6.619, 5.419, 11.323], [-9.947, 2.319, 11.606], [-3.239, 5.479, 11.453], [-12.238, 3.96, 12.046], [-5.241, 1.19, 12.17], [-5.856, 3.909, 12.416], [-12.278, 1.237, 12.51], [-7.87, 2.737, 12.908], [-1.049, 5.061, 13.05], [-11.238, 2.708, 13.194], [-4.504, 2.72, 13.194], [-7.726, 0.387, 13.107], [-0.926, 2.699, 13.167], [-10.02, 4.264, 13.611], [-2.961, 1.562, 13.745], [-3.593, 4.276, 14.054], [-10.065, 1.59, 14.402], [-5.565, 5.508, 14.195], [-12.347, 2.924, 14.719], [-8.914, 0.057, 14.575], [-2.181, 0.014, 14.553], [-5.446, 2.403, 14.801], [-12.184, -0.122, 14.253], [-7.212, 5.132, 15.636], [-0.485, -0.232, 15.64], [-10.204, 4.525, 16.932], [-7.98, 6.413, 16.942], [-12.42, 8.184, 16.609], [-16.993, 4.528, 16.85], [-14.723, 6.446, 16.922], [-19.122, 8.099, 16.668], [-10.096, 7.171, 16.667], [-7.969, 3.679, 16.79], [-12.462, 5.39, 16.97], [-16.859, 7.223, 16.837], [-14.626, 3.684, 16.817], [-19.203, 5.308, 16.969], [-11.32, 6.381, 18.702], [-9.078, 8.162, 18.728], [-13.54, 4.525, 18.752], [-18.04, 6.36, 18.709], [-15.806, 8.187, 18.722], [-20.275, 4.512, 18.759], [-9.086, 5.452, 18.739], [-20.276, 7.291, 18.72], [-11.3, 3.592, 18.691], [-15.816, 5.439, 18.731], [-13.556, 7.292, 18.733], [-18.03, 3.622, 18.712], [-10.195, 4.54, 20.661], [-7.952, 6.351, 20.661], [-12.438, 8.163, 20.661], [-16.924, 4.54, 20.661], [-14.681, 6.351, 20.661], [-19.167, 8.163, 20.661], [-10.195, 7.257, 20.661], [-7.952, 3.634, 20.661], [-12.438, 5.445, 20.661], [-16.924, 7.257, 20.661], [-14.681, 3.634, 20.661], [-19.166, 5.445, 20.661], [-11.316, 6.351, 22.744], [-9.073, 8.163, 22.744], [-13.559, 4.54, 22.744], [-18.045, 6.351, 22.744], [-15.802, 8.163, 22.744], [-20.288, 4.54, 22.744], [-9.073, 5.445, 22.744], [-20.288, 7.257, 22.744], [-11.316, 3.634, 22.744], [-15.802, 5.445, 22.744], [-13.559, 7.257, 22.744], [-18.045, 3.634, 22.744]]}, "structure_relaxed_by_DFT": {"cell_angstrom": [[0.0, 5.435, 0.0], [-13.458, 0.0, 0.0], [0.0, 0.0, 28.244]], "elements": ["O", "O", "Na", "O", "Ta", "Ta", "O", "Na", "O", "O", "O", "O", "Na", "O", "Ta", "Ta", "O", "Na", "O", "O", "O", "O", "Na", "O", "Ta", "Ta", "O", "Na", "O", "O", "O", "O", "Na", "O", "Ta", "Ta", "O", "Na", "O", "O", "O", "O", "Na", "O", "Ta", "Ta", "O", "Na", "O", "O", "O", "O", "Na", "O", "Ta", "Ta", "O", "Na", "O", "O", "Cr", "Cr", "Cr", "Cr", "Cr", "Cr", "Cr", "Cr", "Cr", "Cr", "Cr", "Cr", "Cr", "Cr", "Cr", "Cr", "Cr", "Cr", "Cr", "Cr", "Cr", "Cr", "Cr", "Cr", "Cr", "Cr", "Cr", "Cr", "Cr", "Cr", "Cr", "Cr", "Cr", "Cr", "Cr", "Cr", "Cr", "Cr", "Cr", "Cr", "Cr", "Cr", "Cr", "Cr", "Cr", "Cr", "Cr", "Cr"], "positions_angstrom": [[-0.742, 2.778, 5.554], [-7.505, 2.394, 5.5], [-2.934, 2.764, 6.199], [-9.87, 4.863, 6.743], [-6.6, 2.755, 6.979], [-13.196, 2.761, 7.012], [-3.122, 0.544, 6.775], [-9.676, 2.643, 6.118], [-5.266, 4.085, 6.868], [-11.685, 1.618, 7.057], [-12.685, 4.512, 7.476], [-5.806, 1.216, 7.7], [-1.227, 0.015, 8.257], [-7.878, 3.179, 8.258], [-4.254, 5.406, 8.034], [-10.954, 5.404, 8.044], [-0.876, 2.278, 8.396], [-7.748, 0.028, 8.475], [-3.192, 3.898, 8.657], [-9.702, 1.158, 8.953], [-10.445, 3.878, 9.247], [-3.39, 1.219, 9.373], [-12.334, 2.703, 10.043], [-5.603, 4.974, 9.793], [-2.276, 2.718, 9.986], [-9.039, 2.717, 9.982], [-12.241, 0.422, 9.888], [-5.39, 2.648, 10.107], [-1.087, 4.294, 10.298], [-7.465, 1.576, 10.545], [-8.161, 4.297, 10.783], [-1.128, 1.565, 11.053], [-10.216, 5.393, 11.315], [-3.414, 3.14, 11.402], [-13.365, 0.022, 11.332], [-6.617, 5.415, 11.325], [-9.95, 2.304, 11.578], [-3.228, 5.473, 11.469], [-12.247, 3.953, 12.004], [-5.226, 1.159, 12.148], [-5.914, 3.872, 12.382], [-12.276, 1.233, 12.504], [-7.887, 2.729, 12.92], [-1.027, 5.085, 13.073], [-11.249, 2.72, 13.2], [-4.513, 2.726, 13.167], [-7.711, 0.402, 13.119], [-0.908, 2.727, 13.151], [-10.007, 4.275, 13.564], [-2.925, 1.611, 13.713], [-3.6, 4.352, 13.814], [-10.069, 1.583, 14.34], [-5.594, 5.494, 14.226], [-12.364, 2.966, 14.67], [-8.922, 0.062, 14.558], [-2.236, 0.036, 14.528], [-5.403, 2.428, 14.767], [-12.246, -0.128, 14.28], [-7.271, 5.152, 15.674], [-0.579, -0.214, 15.675], [-10.204, 4.579, 16.99], [-7.98, 6.411, 17.036], [-12.414, 8.144, 16.671], [-16.939, 4.616, 16.998], [-14.735, 6.462, 17.017], [-19.159, 8.112, 16.72], [-10.128, 7.198, 16.681], [-7.943, 3.655, 16.852], [-12.476, 5.421, 17.021], [-16.892, 7.26, 16.865], [-14.682, 3.699, 16.872], [-19.196, 5.363, 17.037], [-11.343, 6.413, 18.988], [-9.107, 8.19, 18.995], [-13.582, 4.576, 19.046], [-18.078, 6.4, 19.021], [-15.831, 8.208, 19.015], [-20.311, 4.548, 19.048], [-9.103, 5.496, 19.024], [-20.308, 7.308, 19.015], [-11.34, 3.642, 18.984], [-15.829, 5.503, 19.035], [-13.577, 7.324, 19.005], [-18.065, 3.645, 19.014], [-10.22, 4.579, 21.106], [-7.977, 6.391, 21.106], [-12.462, 8.203, 21.106], [-16.948, 4.579, 21.106], [-14.706, 6.391, 21.106], [-19.192, 8.203, 21.106], [-10.22, 7.297, 21.106], [-7.977, 3.674, 21.106], [-12.462, 5.485, 21.106], [-16.948, 7.297, 21.106], [-14.706, 3.674, 21.106], [-19.191, 5.485, 21.106], [-11.341, 6.391, 23.189], [-9.098, 8.203, 23.189], [-13.584, 4.579, 23.189], [-18.07, 6.391, 23.189], [-15.827, 8.203, 23.189], [-20.313, 4.579, 23.189], [-9.098, 5.485, 23.189], [-20.313, 7.297, 23.189], [-11.341, 3.674, 23.189], [-15.827, 5.485, 23.189], [-13.584, 7.297, 23.189], [-18.07, 3.674, 23.189]]}, "run_times": ["search of a film's placings with PET-MAD (108 atoms): 163 s on 16 vCPUs (AMD EPYC).", "r²SCAN+rVV10 relaxation of a slab in our DFT code (108 atoms): 662 s on 60 vCPUs (AMD EPYC).", "r²SCAN+rVV10 relaxation of a slab in our DFT code, 6 runs (48 to 60 atoms): 32 to 306 s each on 16 vCPUs (AMD EPYC).", "r²SCAN+rVV10 levels of a slab in our DFT code (108 atoms): 121 s on 60 vCPUs (Intel Xeon)."]}